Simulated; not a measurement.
{"formula": "BaPtSb", "space_group": "I4_1md", "property": "electric field gradients and quadrupole couplings", "method": {"name": "r²SCAN+rVV10", "program": "dft", "known_error": "These runs use's own PAW data, which differ from the ground state's."}, "notes": ["The gradients are for atoms at rest. Vzz is the tensor's principal value of largest size. A coupling is the size of eQVzz/h, for the isotope's tabulated quadrupole moment Q (Stone, IAEA, INDC(NDS)-0833, 2021).", "Spin–orbit coupling is left out, which can move the gradients at and beside Pt and Sb. In our tests it moved some heavy elements' by next to nothing, and Bi's in Bi₂Se₃ by over half.", "We haven't compared a gradient at Pt with measurement, so the known error doesn't cover it."], "caution": "Some of these results are doubtful; see the notes after them.", "structure": {"cell": {"a": 4.659, "c": 15.854}, "sites": [["Ba", "4a", 0, 0, 0], ["Pt", "4a", 0, 0, 0.414], ["Sb", "4a", 0, 0, 0.5814]], "relaxed_in": "r²SCAN+rVV10", "starting_structure": "a calculated one from the Alexandria database"}, "values": {"sites": {"Ba": {"Vzz_1e21_V_per_m2": -1.87, "asymmetry": 0.74, "isotope": "137Ba", "quadrupole_coupling_size_MHz": 10.7, "highest_NQR_line_MHz": 5.81}, "Pt": {"Vzz_1e21_V_per_m2": 31.0, "asymmetry": 0.04, "Vzz_axis": "at right angles to c"}, "Sb": {"Vzz_1e21_V_per_m2": -10.5, "asymmetry": 0.29, "isotope": "121Sb", "quadrupole_coupling_size_MHz": 137, "highest_NQR_line_MHz": 40.6}}}, "ground_state": {"method": "r²SCAN+rVV10", "program": "dft", "energy_above_hull_meV_per_atom": 0, "magnetic_order": "none"}, "notes_on_the_results": {"notes": ["Among the atoms of Pt, Vzz lies along 2 different directions.", "By Löwdin's projections in the DFT code, Pt's d orbitals hold 9.15 electrons, and dxy + dx²−y² − (dxz + dyz)/2 − dz² is −0.17, with z along the axis of Vzz. These counts move charge from anions to cations, so they compare only between sites with like neighbours, and to about 0.03 electron. A positive imbalance makes Vzz more positive, but uneven p orbitals, which aren't counted, often outweigh it.", "The gradient at Pt is what is left of large parts that cancel.", "At Ba and Sb, a coarser mesh of k-points may change the gradient by up to a quarter, or by 0.04 × 10²¹ V/m² where it is small."]}, "run_times": {"this_property": ["r²SCAN+rVV10 single point with electric field gradients (6 atoms, 2,352 k-points): 75 s on 4 vCPUs (Intel Xeon).", "r²SCAN+rVV10 single point with electric field gradients on a coarser k-mesh as a check (6 atoms, 1,125 k-points): 29 s on 4 vCPUs (Intel Xeon).", "r²SCAN+rVV10 single point (6 atoms, 512 k-points): 30 s on 4 vCPUs (AMD EPYC).", "Together these used 8.9 vCPU-minutes."]}}